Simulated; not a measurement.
{"formula": "LaNi4Si4", "space_group": "I4/m", "property": "plasma frequency and Fermi velocity", "method": {"name": "r²SCAN", "program": "The DFT code and BoltzTraP2 26.3.1", "known_error": "In our tests on 28 metals, its plasma frequencies missed the measured ones by 13% in the median and were mostly too high, most of all in the magnets Fe and FeSn, at 1.7 and 2.6 times the measured."}, "notes": ["BoltzTraP2 interpolated the bands from 574 irreducible k-points. The sums over the Fermi surface are at 300 K, without spin–orbit coupling. The plasma frequency is Drude's, unscreened. All electrons are taken to have one mean free path λ, which isn't calculated. Correlations that make electrons heavier are left out."], "values": {"plasma_frequency_eV": 3.03, "rms_fermi_velocity_1e5_m_per_s": 3.62, "resistivity_times_mean_free_path_1e-16_ohm_m2": 20.7, "lowest_plasma_frequency_eV": 2.87, "highest_plasma_frequency_eV": 3.11, "resistivity_times_mean_free_path_along_best_axis_1e-16_ohm_m2": 19.7, "resistivity_times_mean_free_path_along_worst_axis_1e-16_ohm_m2": 23.0}, "structure": {"cell": {"a": 7.859, "c": 4.297}, "sites": [["La", "2a", 0, 0, 0], ["Ni", "8h", 0.1867, 0.326, 0], ["Si", "8h", 0.1218, 0.6085, 0]], "relaxed_in": "r²SCAN", "starting_structure": "a calculated one from the Alexandria database"}, "ground_state": {"method": "r²SCAN", "program": "dft", "energy_above_hull_meV_per_atom": 74, "magnetic_order": "none"}, "notes_on_the_results": {"notes": ["The plasma frequency is 3.11 eV in the ab plane and 2.87 along c, with a root mean square of 3.03. On their own k-mesh, these sums have 0.39 states per eV and atom at the Fermi level.", "The resistivity times λ is 19.7 × 10⁻¹⁶ Ω m² in the ab plane and 23.0 along c, with a harmonic mean of 20.7."]}, "run_times": {"this_property": ["r²SCAN single point with band energies (9 atoms, 320 k-points, bands at 96 k-points): 19 s on 4 vCPUs (Intel Xeon).", "r²SCAN single point with band energies, 4 runs (9 atoms, 320 k-points): from 9 s (bands at 320 k-points) to 24 s (bands at 574 k-points) on 16 vCPUs, summing to 53 s.", "BoltzTraP2, band interpolation and Boltzmann transport, 3 runs (9 atoms, 3 bands): from 3 s (96 irreducible k-points) to 5 s (574 irreducible k-points) on 4 vCPUs (AMD EPYC), summing to 12 s.", "Together these used 16 vCPU-minutes."]}}